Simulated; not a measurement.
{"formula": "In8Ga3Sn4", "space_group": "P-4m2", "property": "plasma frequency and Fermi velocity", "method": {"name": "r²SCAN", "program": "The DFT code and BoltzTraP2 26.3.1", "known_error": "In our tests on 28 metals, its plasma frequencies missed the measured ones by 13% in the median and were mostly too high, most of all in the magnets Fe and FeSn, at 1.7 and 2.6 times the measured."}, "notes": ["BoltzTraP2 interpolated the bands from 6496 irreducible k-points. The sums over the Fermi surface are at 300 K, without spin–orbit coupling. The plasma frequency is Drude's, unscreened. All electrons are taken to have one mean free path λ, which isn't calculated. Correlations that make electrons heavier are left out.", "The remaining notes are on the crystal's structure and ground state.", "r²SCAN puts grey tin, the reference for Sn, about 0.1 eV per atom too far below white tin, the metal (against the real difference in Mehl et al., arXiv:2010.07168). So a metal's formation energy can be about 0.1 eV too high for each Sn atom, as our fit to measured intermetallics also finds, with a wide scatter. That changes its energy above the hull only where elemental Sn is a competing phase."], "caution": "The crystal's structure or ground state is in some doubt; see the notes after the results.", "values": {"plasma_frequency_eV": 5.78, "rms_fermi_velocity_1e5_m_per_s": 8.88, "resistivity_times_mean_free_path_1e-16_ohm_m2": 14.3, "lowest_plasma_frequency_eV": 5.61, "highest_plasma_frequency_eV": 5.86, "resistivity_times_mean_free_path_along_best_axis_1e-16_ohm_m2": 13.5, "resistivity_times_mean_free_path_along_worst_axis_1e-16_ohm_m2": 16.2}, "structure": {"cell": {"a": 4.675, "c": 17.518}, "sites": [["In", "2e", 0, 0, 0.2639], ["In", "2f", 0.5, 0.5, 0.2514], ["In", "2g", 0, 0.5, 0.121], ["In", "2g", 0, 0.5, 0.6034], ["Ga", "1a", 0, 0, 0], ["Ga", "1b", 0.5, 0.5, 0], ["Ga", "1c", 0.5, 0.5, 0.5], ["Sn", "2g", 0, 0.5, 0.3965], ["Sn", "2g", 0, 0.5, 0.893]], "relaxed_in": "r²SCAN", "starting_structure": "a calculated one from the Alexandria database"}, "ground_state": {"method": "r²SCAN", "program": "dft", "energy_above_hull_meV_per_atom": 98, "magnetic_order": "none"}, "notes_on_the_results": {"notes": ["The plasma frequency is 5.86 eV in the ab plane and 5.61 along c, with a root mean square of 5.78. On their own k-mesh, these sums have 0.41 states per eV and atom at the Fermi level.", "The resistivity times λ is 13.5 × 10⁻¹⁶ Ω m² in the ab plane and 16.2 along c, with a harmonic mean of 14.3.", "The remaining notes are on the crystal's structure and ground state.", "Started from a learned potential's guess instead, DFT relaxes the crystal into another form, with space group P-4m2 and 25.88 Å³ per atom, which is 4 meV per atom lower."]}, "run_times": {"this_property": ["r²SCAN single point with band energies, 18 runs (15 atoms, 144 k-points): from 13 s (bands at 30 k-points) to 3.1 min (bands at 1,300 k-points) on 16 vCPUs, summing to 30 min.", "BoltzTraP2, band interpolation and Boltzmann transport, 6 runs (15 atoms): from 5 s (8 bands, 30 irreducible k-points) to 61 s (10 bands, 2,436 irreducible k-points) on 4 vCPUs (AMD EPYC), summing to 1.9 min.", "BoltzTraP2, band interpolation and Boltzmann transport (15 atoms, 10 bands, 6,496 irreducible k-points): 3.8 min on 32 vCPUs (AMD EPYC).", "Together these used 10 vCPU-hours."]}}